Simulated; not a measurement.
{"formula": "Ba2LaSbO6", "space_group": "R-3", "property": "point defect", "of": {"defect": "La on Ba's site"}, "method": {"name": "HSE06 supercell at one k-point, with the atoms held where r²SCAN left them after a search in PBEsol, and corrected for its size", "program": "VASP 6.6.1, with our DFT code for the band gap and the permittivities, and pydefect 0.10.1 for the correction", "known_error": "This sort of defect wasn't checked systematically, but donors' levels deeper than 0.1 eV were 0.3 eV from measured ones on average, and anion vacancies' 0.5 eV."}, "notes": ["Charges from +1 to −1 were calculated, in a supercell of 60 atoms whose images lie 10.5 Å apart. There, at one mean-value k-point, away from Γ, VASP relaxed twelve defect structures with PBEsol, and then, with r²SCAN, the best at each charge that the defect held. A relaxation stops, often at its first step in the second functional, once it is predicted to gain under 4 meV more in the first or 8 meV in the second, and that gain is counted. One that runs out of steps may have up to 50 meV left. The size correction (after Kumagai and Oba) uses a static permittivity of 20 to 27 by axis.", "Where La has a partly filled d or f shell, its levels are less sure, since its structures and spins come from semilocal functionals, and a hybrid too can misplace such a shell. Much of the conduction-band bottom lies on La, whose 4f levels r²SCAN misplaces, so the defect's levels are less sure than usual.", "This La has its usual valence at a charge of +1, so at −1 the last electrons may be trapped on the host's atoms beside it. Only the nearest neighbours are listed, so longer bonds may be left out.", "The remaining notes are on the crystal's structure and ground state.", "The gap in r²SCAN is typically 20 to 30% too narrow, by our tests."], "caution": "Some of these results are doubtful; see the notes after them.", "structure": {"cell": {"a": 6.14, "c": 14.852}, "sites": [["Ba", "6c", 0, 0, 0.2517], ["La", "3a", 0, 0, 0], ["Sb", "3b", 0, 0, 0.5], ["O", "18f", 0.031, 0.4669, 0.2441]], "relaxed_in": "r²SCAN", "starting_structure": "a calculated one from the Materials Project"}, "values": {"host_band_gap_eV": 5.85, "stable_charges": [1, -1], "transition_levels": [{"charges": "+1/-1", "above_valence_band_eV": 4.34, "below_conduction_band_eV": 1.51}]}, "ground_state": {"method": "r²SCAN", "program": "our DFT code", "energy_above_hull_meV_per_atom": 0, "magnetic_order": "none"}, "notes_on_the_results": {"notes": ["VASP then ran HSE06 on four of the defect's structures and on the perfect cell, with the atoms held. Those are the states that were stable in r²SCAN or might become so, with any other spin that lay lowest in PBEsol but that neither of the two could hold, and the hybrid hasn't tested any other charge. The valence-band top is the perfect cell's highest level, moved by r²SCAN's step from its k-point to the true top, and the gap of 5.9 eV is HSE06's by our DFT code. These values leave out spin–orbit coupling, which hardly changes the ground state's gap.", "As the Fermi level rises through the gap, the defect's charge goes from +1 to −1. (+1/−1) lies 4.34 eV above the valence-band top and 1.51 eV below the conduction-band bottom. It takes more than one electron at once (negative U), and there the charge 0 lies 0.69 eV higher.", "Counting from the valence-band top, the study from r²SCAN's energies, in the same gap, has (+1/−1) at 4.37 eV.", "At a charge of +1, it has 9 O at 2.52 to 3.41 Å, where Ba had 12 O at 2.78 to 3.37 Å (of which 3 O are now 3.35 to 3.40 Å away), and lies 0.3 Å off the site. At a charge of −1, it has 10 O at 2.16 to 3.47 Å, where Ba had 12 O at 2.78 to 3.37 Å (of which 2 O are now 3.44 to 3.54 Å away), and one O atom has moved 1.2 Å towards the defect's site.", "HSE06 often makes so wide a gap too narrow, by a few tenths of an eV or, in the widest, by over 2 eV, so levels may lie further from one edge or both than is given, and one just inside the true gap may be missed."]}, "run_times": {"this_property": ["Our DFT code, r²SCAN single point (10 atoms, 4×4×4 k-mesh): 7 s on 4 vCPUs (AMD EPYC).", "Our DFT code, HSE06 single point with band energies (10 atoms, 3×3×3 k-mesh, bands at 1 k-point): 16 s on 16 vCPUs (AMD EPYC).", "Our DFT code, r²SCAN single point with band energies (10 atoms, 5×5×5 k-mesh, bands at 4 k-points): 10 s on 4 vCPUs (AMD EPYC).", "Our DFT code, r²SCAN DFPT Γ-point phonons, permittivity and Born charges with their ground state (10 atoms, 4×4×4 k-mesh, further k-points of its own for the field's response): 22 s on 16 vCPUs (AMD EPYC).", "pydefect, finite-size charge corrections, 21 runs: 2 to 3 s each on 4 vCPUs, summing to 52 s.", "Its runs, timed or not, include those on the perfect crystal, and the semilocal search for the defect's structures."]}}